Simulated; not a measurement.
{"formula": "Eu2Cr2O7", "space_group": "C2/m", "property": "relaxed structure and formation energy", "method": {"name": "r²SCAN+U (U = 1 eV on Cr)", "program": "dft", "known_error": "On oxides and halides with a U in our tests, it missed measured formation enthalpies by 0.03 eV per atom and volumes by 1% on average. Its competing phases and elements may have used any of our builds. Put on one zero, their energies agreed within 0.13 meV per atom in nine of ten, but about one magnetic run in fifty ended in another state."}, "notes": ["A learned potential took the relaxation's first steps, and DFT finished it. No distortion of lower symmetry was looked for, except any that an order of spins or orbitals brings, so the crystal may be unstable against one.", "The hull is built from a list of measured and predicted phases of these elements, in the same method. Most of those were relaxed by a learned potential and then loosely by DFT, which in a few left the potential's cell as it was.", "The energies of the metals with a U, and of O₂, F₂ and Cl₂, each have a shift that is fitted to measured formation enthalpies.", "A label such as O1 counts that element's sites, in the structure's order.", "The formation energy is relative to distorted bcc Eu (antiferromagnetic in r²SCAN), Cr's fitted energy and O₂'s fitted energy.", "r²SCAN can make the volume of a compound of divalent Eu 5% too small. It also binds trivalent Eu too weakly, by about 0.6 eV for each Eu atom beyond its usual error, in our test against measurement.", "r²SCAN+U can choose the wrong magnetic order, or give one to a crystal that really has none."], "caution": "Some of these results are doubtful; see the notes after them.", "structure": {"cell": {"a": 7.256, "b": 9.51, "c": 4.947, "beta": 102.26}, "sites": [["Eu", "4g", 0, 0.3052, 0], ["Cr", "4i", 0.2232, 0, 0.4098], ["O", "2c", 0, 0, 0.5], ["O", "4i", 0.3875, 0, 0.7195], ["O", "8j", 0.2378, 0.1502, 0.2175]], "relaxed_in": "r²SCAN+U (U = 1 eV on Cr)", "before_relaxation": {"source": "a calculated one from the Alexandria database", "space_group": "C2/m", "cell": {"a": 7.323, "b": 9.536, "c": 5.089, "beta": 101.98}, "sites": [["Eu", "4g", 0, 0.3056, 0], ["Cr", "4i", 0.2249, 0, 0.411], ["O", "2c", 0, 0, 0.5], ["O", "4i", 0.3875, 0, 0.7189], ["O", "8j", 0.2391, 0.1512, 0.2184]]}}, "values": {"formation_energy_eV_per_atom": -2.576, "energy_above_hull_meV_per_atom": 125, "band_gap_eV": 0.0, "states_at_fermi_level_per_eV_per_atom": 0.84, "unenhanced_sommerfeld_coefficient_mJ_per_K2_per_mol_of_atoms": 1.99, "density_g_per_cm3": 5.18, "volume_Å3_per_atom": 15.16, "magnetic_order": "ferromagnetic", "kind_of_order_is_decided_in_this_method": true, "net_moment_μB_per_formula_unit": 16.0, "dimensions_of_bonding": 3, "is_polar": false, "nearest_neighbours_Å": {"Cr–O": 1.73, "Eu–O": 2.35}, "neighbours": {"Eu": "6 O (4 at 2.35 and 2 at 2.41 Å)", "Cr": "4 O (3 at 1.73 and 1 at 1.77 Å) [CrO₄ tetrahedron, angles 106 to 112°]", "O1": "2 Cr at 1.77 Å (180° apart)", "O2": "1 Cr at 1.73 Å and 2 Eu at 2.35 Å", "O3": "1 Cr at 1.73 Å and 2 Eu at 2.35 and 2.41 Å"}, "shortest_distances_of_other_pairs_Å": {"Cr–Cr": 3.54, "Eu–Cr": 3.65, "Eu–Eu": 3.7}, "lowest_mixture_of_other_formulas": [{"formula": "EuCrO4", "space_group": "I4_1/amd", "share_of_atoms": 0.545, "formation_energy_eV_per_atom": -2.551, "structure_is_from": "the Materials Project"}, {"formula": "EuCrO3", "space_group": "Pnma", "share_of_atoms": 0.455, "formation_energy_eV_per_atom": -2.88, "structure_is_from": "the Materials Project"}], "energy_above_that_mixture_meV_per_atom": 125}, "notes_on_the_results": {"notes": ["The states at the Fermi level are averaged over about 0.1 eV. Its bands overlap so little that this average may be what gives it most of them, so they and the Sommerfeld coefficient are only rough.", "Through its 6 O, Eu shares edges with 3 Eu, and corners with 6 Cr. Through its 4 O, Cr shares corners with 6 Eu and 1 Cr (Cr–O–Cr 180°).", "Another structure of this formula, one built by analogy in space group I4_1/a, lies 55 meV per atom below the crystal. That structure has a formation energy of −2.631 eV per atom and 11.6 Å³ per atom, and is listed with 22 atoms in its primitive cell. On its own mesh of k-points, that structure's gap is 0.1 eV in r²SCAN+U (a full calculation may find another magnetic order, and a gap that differs by about 1 eV).", "Its Eu has a moment of about 6 μB, which marks it as trivalent, or nearly so. The real trivalent ion has no moment in its ground state, since its orbital moment, which is left out here, cancels its spin. r²SCAN+U also puts its one empty majority-spin 4f level at or just above the Fermi level, which closes any real gap or makes it far too narrow.", "Occupations of the d shells' natural orbitals, out of 1 for each spin, with U = 1 eV on Cr: Cr, majority 0.91, 0.86, 0.41, 0.40, 0.34 and minority 0.32 × 2, 0.29, 0.22, 0.20.", "The electrons with a U may settle in several states, and this is the lowest that a search found in this cell.", "It has no gap, as the valence and conduction bands overlap, by at least 0.13 eV. r²SCAN puts europium's filled 4f states too high, which often closes a gap, and then makes its magnetic order unreliable. In that functional the crystal's electrons nearly fill whole bands, so the real one may well be a semiconductor."]}, "run_times": {"relaxation_and_ground_state": ["The learned potential PET-OMat, first guess at the structure, which DFT may not use (11 atoms): 8 s on 4 vCPUs (AMD EPYC).", "r²SCAN+U single point, 13 runs (11 atoms, spin-polarised): from 6 s (36 k-points, light settings) to 50 s (120 k-points, light settings) on 4 vCPUs, summing to 4.7 min.", "r²SCAN+U single point, 28 runs (spin-polarised): from 7 s (22 atoms, 64 k-points, light settings) to 2.1 min (22 atoms, 360 k-points) on 16 vCPUs, summing to 13 min.", "r²SCAN+U search for the lowest filling of the orbitals, 2 runs (11 atoms, 16 k-points, spin-polarised, light settings): 15 s to 5.2 min each on 4 vCPUs.", "r²SCAN+U relaxation, 4 runs (spin-polarised): from 59 s (22 atoms, 144 k-points, 8 steps) to 2.5 min (11 atoms, 250 k-points, 6 steps) on 16 vCPUs, summing to 6.8 min.", "r²SCAN+U single point with band energies, 3 runs (11 atoms, 720 k-points, spin-polarised): from 39 s (bands at 376 k-points) to 44 s (bands at 52 k-points) on 16 vCPUs (Intel Xeon), summing to 2.0 min.", "Together these used 6.5 vCPU-hours."]}}